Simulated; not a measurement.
{"formula": "Ag2ZrTe3", "space_group": "P2_1/m", "property": "Bader charges", "method": {"name": "r²SCAN+rVV10, with Bader's analysis of the density", "program": "our DFT code", "known_error": "In our tests on over 100 crystals, our DFT code's and VASP's mean charges of an element differed by 0.01 e in the median, and by about 0.3 e at most, in perchlorates, where our DFT code's match a calculation with all the electrons."}, "notes": ["Sites are numbered by element in the order of the structure's list, and are given only where an element's atoms differ by 0.05 e or more.", "A Bader charge is not an oxidation state: in a salt it's usually smaller, and in an alloy it also counts how the atoms share the space.", "Our own script averages the atoms' charges, and gives any maximum of the density on a bond between two like atoms of a non-metal or metalloid to those atoms.", "The values leave out spin–orbit coupling.", "The remaining notes are on the crystal's structure and ground state.", "r²SCAN+rVV10 puts Cu's and Ag's filled d levels too high, so such a compound's gap is typically 0.6 to 1.1 eV too narrow, and can close."], "caution": "The crystal's structure or ground state is in some doubt; see the notes after the results.", "values": {"mean_charges_e": {"Ag": 0.0, "Zr": 1.71, "Te": -0.57}, "charges_of_unlike_sites_e": {"Te1": -0.47, "Te2": -0.59, "Te3": -0.64}, "mean_basin_volumes_Å3": {"Ag": 20.8, "Zr": 15.4, "Te": 38.2}}, "structure": {"cell": {"a": 7.793, "b": 4.093, "c": 10.917, "beta": 99.71}, "sites": [["Ag", "2e", 0.0625, 0.25, 0.4249], ["Ag", "2e", 0.5952, 0.25, 0.0784], ["Zr", "2e", 0.2347, 0.25, 0.7121], ["Te", "2e", 0.5806, 0.25, 0.8153], ["Te", "2e", 0.7023, 0.25, 0.4749], ["Te", "2e", 0.9511, 0.25, 0.1674]], "relaxed_in": "r²SCAN+rVV10", "starting_structure": "a calculated one from the Alexandria database"}, "ground_state": {"method": "r²SCAN+rVV10", "program": "our DFT code", "energy_above_hull_meV_per_atom": 44, "magnetic_order": "none"}, "notes_on_the_results": {"notes": ["The remaining notes are on the crystal's structure and ground state.", "Another structure of this formula, one built by analogy with a form of Cu₂ZrTe₃, in space group C2/m, lies 38 meV per atom below the crystal."]}, "run_times": {"this_property": ["Our DFT code, r²SCAN+rVV10 single point with Bader charges (12 atoms, 120 k-points): 18 s on 16 vCPUs (Intel Xeon)."]}}